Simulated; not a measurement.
{"formula": "Ni2Co(PO4)2", "space_group": "P2_1", "property": "effective masses", "method": {"name": "r²SCAN+U without spin–orbit coupling or phonons, as the bare bands' conductivity masses, averaged over each edge's carriers at 300 K", "program": "The DFT code and BoltzTraP2 26.3.1"}, "notes": ["A carrier's mass is the harmonic mean over directions.", "The distance to the next band is the least at one k-point, among the states within 0.1 eV of the edge.", "The moments are held in their order, which a real crystal may have lost at 300 K. Another order, even of nearly the same energy, can halve or double a heavy mass.", "Values are capped at 50 mₑ. A heavier mass is only rough, and the interpolation's noise can make it far too light.", "These masses can depend strongly on the U, and with the same U two codes differed by a quarter in one of our tests. Real carriers in such a crystal may hop as small polarons, which are left out.", "Coordinates of k are in the reciprocal axes of the conventional cell.", "The remaining notes are on the crystal's structure and ground state.", "In our tests on oxides, the gap in r²SCAN with a U missed measured ones by 0.5 eV on average, and was about as often too wide as too narrow.", "r²SCAN+U can choose the wrong magnetic order, or give one to a crystal that really has none."], "caution": "Some of these results are doubtful; see the notes after them.", "structure": {"cell": {"a": 5.884, "b": 4.713, "c": 10.19, "beta": 91.17}, "sites": [["Ni", "2a", -0.0034, 0, 0.2529], ["Ni", "2a", 0.258, 0.5131, 0.4756], ["Co", "2a", 0.2622, 0.9804, 0.9765], ["P", "2a", 0.242, 0.4236, 0.1576], ["P", "2a", 0.25, 0.0773, 0.6531], ["O", "2a", 0.0356, 0.2327, 0.5869], ["O", "2a", 0.0282, 0.2678, 0.0934], ["O", "2a", 0.2244, 0.7464, 0.1515], ["O", "2a", 0.2325, 0.7542, 0.6466], ["O", "2a", 0.2449, 0.3067, 0.2987], ["O", "2a", 0.2476, 0.1913, 0.7945], ["O", "2a", 0.4374, 0.3105, 0.0747], ["O", "2a", 0.4475, 0.1977, 0.5745]], "relaxed_in": "r²SCAN+U (U = 2.4 eV on Ni and 2.3 eV on Co)", "starting_structure": "a calculated one from the Materials Project"}, "values": {"electron_mass_mₑ": "over 50", "electron_masses_by_direction_mₑ": {"at 2° from a": 29, "along b": "over 50", "at 2° from the normal to the ab plane": "over 50"}, "electron_density_of_states_mass_mₑ": 24, "effective_density_of_conduction_states_at_300_K_per_cm3": 2.9e+21, "conduction_bottom_at": "zone-boundary point k = (0, 0.5, 0)", "distance_to_the_next_conduction_band_of_its_spin_eV": 0.02, "hole_mass_mₑ": 16, "hole_masses_by_direction_mₑ": {"along a": 9.7, "along b": 14, "along c": "over 50"}, "hole_density_of_states_mass_mₑ": 14, "effective_density_of_valence_states_at_300_K_per_cm3": 1.3e+21, "valence_top_at": "near k = (0.21, 0.24, −0.02)", "distance_to_the_next_valence_band_of_its_spin_eV": 0.2}, "ground_state": {"method": "r²SCAN+U", "program": "dft", "energy_above_hull_meV_per_atom": 2, "magnetic_order": "antiferromagnetic"}, "notes_on_the_results": {"notes": ["Electrons, whose edge lies at the zone-boundary point k = (0, 0.5, 0): 29.3 mₑ at 2° from a, 69 along b and 200 at 2° from the normal to the ab plane, with a harmonic mean of 56. Their density-of-states mass, with all bands and valleys, is 23.5 mₑ. At the edge's own wavevector, the next band of its spin lies 0.16 eV higher. Among the states within 0.1 eV of the edge, that vertical distance falls to about 0.02 eV.", "Holes, whose edge lies at a point near k = (0.21, 0.24, −0.02): 9.72 mₑ along a, 13.9 along b and 110 along c, with a harmonic mean of 16.3. Their density-of-states mass, with all bands and valleys, is 14.0 mₑ. At the edge's own wavevector, the next band of its spin lies 0.33 eV lower. Among the states within 0.1 eV of the edge, that vertical distance falls to about 0.20 eV.", "HSE06 puts the conduction bottom at zone-boundary point k = (0.5, 0.5, 0), so the electrons' masses may differ from these."], "on_the_method": {"known_error": "We have no test on magnets or on bands as narrow as its electrons' and holes', whose masses depend strongly on the functional and the U, and whose real carriers often hop as small polarons."}}, "run_times": {"this_property": ["r²SCAN+U single point with band energies, 5 runs (26 atoms, 128 k-points, spin-polarised): from 55 s (bands at 2 k-points) to 3.2 min (bands at 320 k-points) on 16 vCPUs (AMD EPYC), summing to 11 min.", "BoltzTraP2, band interpolation and Boltzmann transport (26 atoms, 16 bands, 351 irreducible k-points): 8 s on 4 vCPUs (AMD EPYC).", "Together these used 3.0 vCPU-hours."]}}